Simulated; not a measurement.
{"formula": "Fe2OF3", "space_group": "Amm2", "property": "magnetic ordering temperature, exchange couplings and magnons", "method": {"name": "r²SCAN+U (U = 2.5 eV on Fe) fit to collinear orders' energies, with a classical Monte Carlo", "program": "The DFT code and UppASD 6.0.2", "known_error": "On oxides and fluorides with a U it was mostly too low, and came within a quarter of the measured ordering temperature for 7 of 9 in our first test but only 1 of 11 in a second, where it gave 0.1 to 2 times the measured one, and it was far too high for a ferromagnetic iodide."}, "notes": ["These values belong to the calculated collinear order, which may well not be the real one, and another order would have others.", "The couplings are from the energies of collinear orders, with the relaxed crystal held. 29 runs were made, in cells of up to 24 atoms. The k-meshes have 72 to 252 points.", "The model leaves out anisotropy, which can hold a collinear order against a small gain.", "The Curie–Weiss temperature is much rougher than an ordering temperature, and can have the wrong sign where couplings compete.", "A coupling's neighbours are the number of such pairs that an atom of its first site has, on average.", "With a U the couplings and magnons may still be too strong. Classical spins order too low, which can hide that in the temperature.", "An element's sites are numbered as they come in the structure.", "The remaining notes are on the crystal's structure and ground state.", "In our tests on five chlorides and bromides, the gap in r²SCAN with a U was up to 1.5 eV too narrow. We have tested no fluoride, whose gap may be several eV too narrow.", "r²SCAN+U can choose the wrong magnetic order, or give one to a crystal that really has none."], "caution": "Some of these results are doubtful; see the notes after them.", "structure": {"cell": {"a": 3.099, "b": 6.84, "c": 6.568}, "sites": [["Fe", "2a", 0, 0, 0], ["Fe", "2b", 0.5, 0, 0.4594], ["O", "2a", 0, 0, 0.2927], ["F", "2a", 0, 0, 0.6869], ["F", "4e", 0.5, 0.2115, 0.9887]], "relaxed_in": "r²SCAN+U (U = 2.5 eV on Fe)", "starting_structure": "a calculated one from the Alexandria database"}, "values": {"curie_temperature_K": null, "mean_field_temperature_K": null, "curie_weiss_temperature_K": -678, "model_keeps_the_order": false, "magnon_bandwidth_meV": null, "mean_spins_with_what_they_induce_μB": {"Fe1": 4.0, "Fe2": 5.0}, "chief_couplings": [{"pair": "Fe1–Fe1", "distance_Å": 3.1, "neighbours": 2, "spins": "parallel", "J_meV": -2.3}, {"pair": "Fe2–Fe2", "distance_Å": 3.1, "neighbours": 2, "spins": "parallel", "J_meV": -43.3}, {"pair": "Fe2–Fe2", "distance_Å": 5.66, "neighbours": 8, "spins": "parallel", "J_meV": -0.42}, {"pair": "Fe2–Fe2", "distance_Å": 6.2, "neighbours": 2, "spins": "parallel", "J_meV": -1.7}, {"pair": "Fe1–Fe2", "distance_Å": 3.39, "neighbours": 2, "spins": "opposed", "J_meV": -42.3}, {"pair": "Fe1–Fe2", "distance_Å": 3.76, "neighbours": 4, "spins": "opposed", "J_meV": -5.9}, {"pair": "Fe1–Fe2", "distance_Å": 3.87, "neighbours": 2, "spins": "opposed", "J_meV": -5.2}, {"pair": "Fe1–Fe2", "distance_Å": 5.54, "neighbours": 2, "spins": "opposed", "J_meV": -0.5}]}, "ground_state": {"method": "r²SCAN+U", "program": "dft", "energy_above_hull_meV_per_atom": 29, "magnetic_order": "ferrimagnetic"}, "notes_on_the_results": {"notes": ["They are fitted to E = −Σ J e·e over pairs of unit vectors, so a positive J favours parallel spins. There are 16 couplings, out to 6.6 Å, which take in those of longer bonds. Of the couplings, 8 are too small to tell from none, and taken as none. The fit misses the energies by 0.46 meV per spin, where those energies span 120 meV per spin.", "All of one atom's couplings add up to: Fe1 +115, Fe2 +26.2 meV. In such a sum each counts as positive where it favours this order. In the model, parallel spins lie 120 meV per spin above this order, with the structure held.", "Cooled in UppASD, the model ends in a spiral or canted state, 7.1 meV per spin below this order. That gain is 16.8% of the cooled state's energy. In that state the Fe2–Fe2 pairs at 3.10 Å that are parallel in this order have a mean cosine of −0.09, and the Fe1–Fe2 pairs at 3.39 Å that are opposed in this order have a mean cosine of −0.67.", "In a classical Monte Carlo (UppASD) the cooled state orders at 110 K, against 337 K in mean field. Since that state isn't the collinear order that was calculated, neither of its temperatures is given as a value. In a ferrimagnet the Curie–Weiss temperature describes only the susceptibility far above the transition, and says little about the transition itself.", "With the same couplings, quantum spins that all had one S would have mean-field and Curie–Weiss temperatures (S + 1)/S times as large as these classical ones. But the model's moments differ in size, and if the real spins do too, no such factor holds.", "The remaining notes are on the crystal's structure and ground state.", "In rougher runs, whose k-points may differ, another magnetic order has nearly the lowest one's energy, and a gap in r²SCAN+U that is about 0.5 eV wider."]}, "run_times": {"this_property": ["r²SCAN+U single point, 14 runs (spin-polarised): from 13 s (6 atoms, 252 k-points) to 43 s (12 atoms, 140 k-points) on 4 vCPUs (AMD EPYC), summing to 6.3 min.", "r²SCAN+U single point, 15 runs (24 atoms, spin-polarised): from 14 s (72 k-points) to 60 s (75 k-points) on 16 vCPUs (AMD EPYC), summing to 7.5 min.", "UppASD, classical Heisenberg Monte Carlo temperature scan with the model's ground state (2 spins and 17 couplings per cell, supercells of some thousands of spins): 32 s on 16 vCPUs (AMD EPYC).", "Together these used 2.6 vCPU-hours."]}}